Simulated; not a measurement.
{"formula": "NaGdCl4", "space_group": "P-1", "property": "magnetic ordering temperature, exchange couplings and magnons", "method": {"name": "r²SCAN+rVV10 fit to collinear orders' energies, with a classical Monte Carlo", "program": "The DFT code and UppASD 6.0.2", "known_error": "Our tests had too few crystals with such spins to give its error."}, "notes": ["These values belong to the calculated collinear order, which may well not be the real one, and another order would have others.", "The couplings are from the energies of collinear orders, with the relaxed crystal held. 16 runs were made, in cells of up to 24 atoms. The k-meshes have 16 to 36 points.", "The Curie–Weiss temperature is much rougher than an ordering temperature, and can have the wrong sign where couplings compete.", "A coupling's neighbours are the number of such pairs that an atom of its first site has, on average.", "With the same couplings, quantum spins S would have mean-field and Curie–Weiss temperatures (S + 1)/S times as large as these classical ones.", "The model leaves out the spins' dipolar energy, which matters where they order at a few kelvin.", "The remaining notes are on the crystal's structure and ground state.", "The gap of a halide in r²SCAN+rVV10 is typically 25 to 35% too narrow, by our tests.", "r²SCAN+rVV10 can choose the wrong magnetic order, or give one to a crystal that really has none."], "caution": "Some of these results are doubtful; see the notes after them.", "values": {"neel_temperature_K": 0.66, "mean_field_temperature_K": 2.4, "curie_weiss_temperature_K": -0.58, "model_keeps_the_order": true, "magnon_bandwidth_meV": 0.23, "fastest_magnon_speed_km_per_s": 0.067, "mean_spins_with_what_they_induce_μB": {"Gd": 7.0}, "chief_couplings": [{"pair": "Gd–Gd", "distance_Å": 4.23, "neighbours": 1, "spins": "opposed", "J_meV": -0.32}, {"pair": "Gd–Gd", "distance_Å": 4.33, "neighbours": 1, "spins": "opposed", "J_meV": -0.06}, {"pair": "Gd–Gd", "distance_Å": 4.51, "neighbours": 1, "spins": "parallel", "J_meV": 0.23}, {"pair": "Gd–Gd", "distance_Å": 6.52, "neighbours": 2, "spins": "parallel", "J_meV": 0.0}]}, "structure": {"cell": {"a": 6.517, "b": 6.684, "c": 6.936, "alpha": 89.78, "beta": 88.49, "gamma": 80.25}, "sites": [["Na", "2i", 0.2234, 0.1899, 0.0434], ["Gd", "2i", 0.2114, 0.7014, 0.443], ["Cl", "2i", 0.0589, 0.497, 0.7504], ["Cl", "2i", 0.0861, -0.0042, 0.7177], ["Cl", "2i", 0.3987, 0.7833, 0.1233], ["Cl", "2i", 0.4221, 0.3032, 0.3836]], "relaxed_in": "r²SCAN+rVV10", "starting_structure": "a calculated one from the Materials Project"}, "ground_state": {"method": "r²SCAN+rVV10", "program": "dft", "energy_above_hull_meV_per_atom": 8, "magnetic_order": "antiferromagnetic", "kind_of_order_is_decided_in_this_method": false}, "notes_on_the_results": {"notes": ["They are fitted to E = −Σ J e·e over pairs of unit vectors, so a positive J favours parallel spins. There are 7 couplings, out to 6.9 Å, which take in those of longer bonds. Of the couplings, 3 are too small to tell from none, and taken as none. The fit misses the energies by 0.00 meV per spin, where those energies span 0.61 meV per spin.", "All of one atom's couplings add up to: Gd +0.62 meV. In such a sum each counts as positive where it favours this order. In the model, parallel spins lie 0.39 meV per spin above this order, with the structure held.", "In the model this order is stable against every small turn, so no spiral, canting or other order lies lower.", "In one direction its order has next to no stiffness, since its layers or chains are hardly coupled or since couplings cancel, and a lone layer or chain of such spins never quite orders. So the Monte Carlo's figure is only an estimate: the temperature at which the order spreads across the finite sample that was simulated, or across one of its layers. Whether and where the real crystal orders would depend on its anisotropy and on quantum fluctuations, which are left out.", "The magnons are from linear spin-wave theory without anisotropy. The long waves' speed in the slowest direction couldn't be settled.", "The remaining notes are on the crystal's structure and ground state.", "The magnetic order is undecided, since the lowest states are too close to rank with confidence."]}, "run_times": {"this_property": ["r²SCAN+rVV10 single point, 16 runs (spin-polarised): from 7 s (12 atoms, 36 k-points) to 34 s (24 atoms, 3×3×3 k-mesh) on 16 vCPUs, summing to 3.2 min.", "UppASD, classical Heisenberg Monte Carlo temperature scan with the model's ground state and spin waves (4 spins and 10 couplings per cell, supercells of some thousands of spins): 39 s on 16 vCPUs (Intel Xeon).", "Together these used 62 vCPU-minutes."]}}